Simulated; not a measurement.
{"formula": "Al(NH3)2Br3", "space_group": "C2/m", "property": "band gap", "method": {"name": "HSE06, without phonons or spin–orbit coupling, but for the values that name the coupling", "program": "dft"}, "notes": ["Coordinates of k are in the reciprocal axes of the conventional cell."], "caution": "The crystal's structure or ground state is in some doubt; see the notes after the results.", "values": {"band_gap_eV": 4.7, "gap_type": "indirect", "valence_top_at": "zone-boundary point k = (0.5, 0.5, −0.5)", "conduction_bottom_at": "Γ", "least_direct_gap_eV": 5.18, "least_direct_gap_at": "Γ", "band_gap_with_spin_orbit_eV": 4.68}, "structure": {"cell": {"a": 11.295, "b": 5.18, "c": 7.501, "beta": 130.97}, "sites": [["Al", "2a", 0, 0, 0], ["N", "4i", 0.007, 0, 0.744], ["H", "4i", 0.1024, 0, 0.419], ["H", "8j", 0.065, 0.1588, 0.7535], ["Br", "2b", 0, 0.5, 0], ["Br", "4i", 0.2894, 0, 0.2907]], "relaxed_in": "r²SCAN+rVV10", "starting_structure": "a calculated one, made by putting other elements into a structure from the Materials Project or the Crystallography Open Database and relaxing it with the learned potential PET-OMat"}, "ground_state": {"method": "r²SCAN+rVV10", "program": "dft", "energy_above_hull_meV_per_atom": 15, "band_gap_eV": 4.11, "magnetic_order": "none"}, "notes_on_the_results": {"notes": ["The gap with spin–orbit coupling is HSE06's, less the 0.02 eV that the coupling takes from the gap in r²SCAN on this structure.", "The remaining notes are on the crystal's structure and ground state.", "The crystal lies 15 meV per atom above another structure of this formula, one built by analogy with a form of ScN₂H₆Br₃, in space group P-1."], "on_the_method": {"known_error": "In our tests on ten ionic halides to which it gave 4 to 6 eV, HSE06 was 1.1 to 2.6 eV narrower than the measured band gap."}}, "run_times": {"this_property": ["HSE06 single point with band energies (12 atoms, 36 k-points, bands at 2 k-points): 9 s on 16 vCPUs (AMD EPYC).", "r²SCAN single point, 2 runs (12 atoms): 3 s (60 k-points) and 6 s (245 k-points) on 4 vCPUs (AMD EPYC).", "r²SCAN single point with band energies (12 atoms, 60 k-points, bands at 116 k-points): 6 s on 16 vCPUs (AMD EPYC).", "r²SCAN single point with band energies, 2 runs (12 atoms, 60 k-points): 4 s (bands at 27 k-points) and 4 s (bands at 15 k-points) on 4 vCPUs (AMD EPYC).", "r²SCAN+SOC single point with band energies (12 atoms, 60 k-points, with a search for the band edges over many further k-points): 7 s on 16 vCPUs (AMD EPYC).", "Together these used 7.0 vCPU-minutes.", "Of these, the runs added for a study of the band edges with spin–orbit coupling (methods run: r²SCAN, r²SCAN+SOC) used 4.6 vCPU-minutes.", "A calculation may also rest on runs that weren't added for it."]}}